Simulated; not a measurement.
{"formula": "Cs3Rb2InBr6", "space_group": "C2/m", "property": "spin–orbit splittings at the band edges", "method": {"name": "r²SCAN with spin–orbit coupling", "program": "dft", "known_error": "In our tests on 11 semiconductors with no atom heavier than tellurium, r²SCAN's split-off energies were typically 5% under the measured ones (in Carrier and Wei, arXiv:cond-mat/0403409), while its gaps are usually too narrow, and its spin splittings have had only one test against measurement (Sakano et al., arXiv:1205.3005)."}, "notes": ["The bands, and so the gap, were made self-consistent with spin–orbit coupling, with no atom moved.", "The crystal has an inversion, which with time reversal keeps every level twofold, so no band's spins are split.", "Coordinates of k are in the reciprocal axes of the conventional cell.", "The remaining notes are on the crystal's structure and ground state.", "The gap of a halide in r²SCAN+rVV10 is typically 25 to 35% too narrow, by our tests."], "values": {"r²SCAN_gap_without_the_coupling_eV": 3.45, "r²SCAN_gap_with_the_coupling_eV": 3.41, "valence_top_at": "zone-boundary point k = (0.5, 0.5, −0.5)", "conduction_bottom_at": "zone-boundary point k = (0, 0, 0.5)", "valence_spin_splitting_meV": 0, "valence_spin_splitting_coefficient_α_eV_Å": 0, "conduction_spin_splitting_meV": 0, "conduction_spin_splitting_coefficient_α_eV_Å": 0}, "structure": {"cell": {"a": 21.533, "b": 4.932, "c": 9.887, "beta": 103.56}, "sites": [["Cs", "2a", 0, 0, 0], ["Cs", "4i", 0.3333, 0, 0.6638], ["Rb", "4i", 0.3344, 0, 0.1671], ["In", "2c", 0, 0, 0.5], ["Br", "4i", 0.1601, 0, 0.5921], ["Br", "4i", 0.1704, 0, 0.076], ["Br", "4i", 0.497, 0, 0.2658]], "relaxed_in": "r²SCAN+rVV10", "starting_structure": "a calculated one from the Alexandria database"}, "ground_state": {"method": "r²SCAN+rVV10", "program": "dft", "energy_above_hull_meV_per_atom": 48, "magnetic_order": "none"}, "notes_on_the_results": {"notes": ["Without the coupling, neither edge is a threefold level that lies clear of the other bands, so no split-off energy is given."]}, "run_times": {"this_property": ["r²SCAN single point (12 atoms, 24 k-points): 14 s on 4 vCPUs (Intel Xeon).", "r²SCAN single point (12 atoms, 96 k-points): 10 s on 16 vCPUs (Intel Xeon).", "r²SCAN single point with band energies, 2 runs (12 atoms, 24 k-points): 13 s (bands at 44 k-points) and 16 s (bands at 60 k-points) on 16 vCPUs (Intel Xeon).", "r²SCAN+SOC single point with band energies (12 atoms, 24 k-points, with a search for the band edges over many further k-points): 27 s on 16 vCPUs (Intel Xeon).", "Together these used 19 vCPU-minutes."]}}